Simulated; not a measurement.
{"formula": "Ni2Rh3O8", "space_group": "C2/m", "property": "magnetic ground state among collinear orders", "method": {"name": "r²SCAN+U (U = 2.4 eV on Ni)", "program": "dft", "known_error": "On oxides and halides with a U in our tests, it told rightly whether a magnet has a net moment or is an antiferromagnet in 158 of 184, missed measured ordered moments by 0.3 μB on average, and gave an order to 10 of 11 that really have none. Its competing phases and elements may have used any of our builds. Put on one zero, their energies agreed within 0.13 meV per atom in nine of ten, but about one magnetic run in fifty ended in another state."}, "notes": ["The moments are spins alone, and a site's is that within a sphere whose radius is about 0.4 of its atom's shortest bond. That holds only a third to three quarters of a 4d or 5d ion's spin.", "A label such as Rh2 counts that element's sites, in the structure's order."], "caution": "Some of these results are doubtful; see the notes after them.", "values": {"magnetic_order": "antiferromagnetic", "kind_of_order_is_decided_in_this_method": false, "net_moment_μB_per_formula_unit": 0.0, "site_moments_μB": {"Ni": [1.63, -1.63], "Rh2": [0.51, -0.51], "O1": [0.07, -0.07], "O2": [0.35, -0.35], "O3": [0.03, -0.03]}, "list_of_orders": [{"order": "parallel spins on Ni with Rh1 and Rh2 opposed", "energy_meV_per_magnetic_atom": 0}, {"order": "the ground state's order (spins opposed in none of the Ni–Ni pairs at 3.12 Å, all at 3.88 Å and all at 5.16 Å)", "energy_meV_per_magnetic_atom": 7.1}, {"order": "spins opposed in half of the Ni–Ni pairs at 3.12 Å, all at 3.88 Å and all at 5.16 Å", "energy_meV_per_magnetic_atom": 11.7}, {"order": "spins opposed in all of the Ni–Ni pairs at 3.12 Å, none at 3.88 Å and none at 5.16 Å", "energy_meV_per_magnetic_atom": 14.0}]}, "structure": {"cell": {"a": 9.359, "b": 5.921, "c": 5.149, "beta": 98.04}, "sites": [["Ni", "4i", 0.2885, 0, 0.9406], ["Rh", "2a", 0, 0, 0], ["Rh", "4h", 0, 0.2555, 0.5], ["O", "4i", 0.1051, 0, 0.3626], ["O", "4i", 0.3945, 0, 0.6389], ["O", "8j", 0.1258, 0.2322, 0.8489]], "relaxed_in": "r²SCAN+U (U = 2.4 eV on Ni)", "starting_structure": "a calculated one from the Alexandria database"}, "ground_state": {"method": "r²SCAN+U", "program": "dft", "energy_above_hull_meV_per_atom": 124}, "notes_on_the_results": {"notes": ["By their coarse meshes of k-points, the list's energies can be several meV off.", "The magnetic order is undecided, since the lowest states are too close to rank with confidence. One of them has a net moment of 1.0 μB per formula unit, and the values are for another. Spins are parallel out to 3.52 Å, and opposed in all of the Ni–Rh2 pairs at 3.57 Å and in all at 3.61 Å.", "This is the lowest state found from 23 collinear starts. The list's distances and energies, per magnetic atom, are from rougher runs with fewer k-points, on the structure relaxed from parallel spins. With the two compared states relaxed and with the full k-points, this state lies 2.1 meV per magnetic atom below the state whose large Ni spins are parallel. The list leaves out further states, from +21 up. The atoms that count as magnetic here are all of the Ni and 2/3 of the Rh.", "The electrons with a U may settle in several states, and this is the lowest that a search found in this cell.", "The crystal comes out as a metal with its U, which suits insulators: a U favours moments, and an order of charges or orbitals that would open a gap can be missed.", "The ground state leaves out spin–orbit coupling, which is strong on Rh, and can change or remove the moments, and with them the order and any gap."]}}